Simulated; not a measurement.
{"formula": "ScTaAl", "space_group": "P4/nmm", "property": "plasma frequency and Fermi velocity", "method": {"name": "r²SCAN", "program": "The DFT code and BoltzTraP2 26.3.1", "known_error": "In our tests on 28 metals, its plasma frequencies missed the measured ones by 13% in the median and were mostly too high, most of all in the magnets Fe and FeSn, at 1.7 and 2.6 times the measured."}, "notes": ["BoltzTraP2 interpolated the bands from 1014 irreducible k-points. The sums over the Fermi surface are at 300 K, without spin–orbit coupling. The plasma frequency is Drude's, unscreened. All electrons are taken to have one mean free path λ, which isn't calculated. Correlations that make electrons heavier are left out."], "values": {"plasma_frequency_eV": 3.6, "rms_fermi_velocity_1e5_m_per_s": 4.57, "resistivity_times_mean_free_path_1e-16_ohm_m2": 18.6, "lowest_plasma_frequency_eV": 1.6, "highest_plasma_frequency_eV": 4.26, "resistivity_times_mean_free_path_along_best_axis_1e-16_ohm_m2": 13.8, "resistivity_times_mean_free_path_along_worst_axis_1e-16_ohm_m2": 60.5}, "structure": {"origin_choice": 2, "cell": {"a": 3.989, "c": 7.6}, "sites": [["Sc", "2c", 0.25, 0.25, 0.3382], ["Ta", "2a", 0.75, 0.25, 0], ["Al", "2c", 0.25, 0.25, 0.7394]], "relaxed_in": "r²SCAN", "starting_structure": "a calculated one from the Alexandria database"}, "ground_state": {"method": "r²SCAN", "program": "dft", "energy_above_hull_meV_per_atom": 95, "magnetic_order": "none"}, "notes_on_the_results": {"notes": ["The plasma frequency is 4.26 eV in the ab plane and 1.60 along c, with a root mean square of 3.60. On their own k-mesh, these sums have 0.48 states per eV and atom at the Fermi level.", "The resistivity times λ is 13.8 × 10⁻¹⁶ Ω m² in the ab plane and 60.5 along c, with a harmonic mean of 18.6."]}, "run_times": {"this_property": ["r²SCAN single point with band energies, 2 runs (6 atoms, 384 k-points): 9 s (bands at 168 k-points) and 14 s (bands at 72 k-points) on 4 vCPUs (AMD EPYC).", "r²SCAN single point with band energies, 5 runs (6 atoms, 384 k-points): from 7 s to 10 s (both of those: bands at 320 k-points) on 16 vCPUs, summing to 40 s.", "BoltzTraP2, band interpolation and Boltzmann transport, 4 runs (6 atoms): from 5 s (6 bands, 72 irreducible k-points) to 12 s (6 bands, 1,014 irreducible k-points) on 4 vCPUs (AMD EPYC), summing to 28 s.", "Together these used 14 vCPU-minutes."]}}